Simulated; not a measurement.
{"formula": "HgIn2SnI4", "space_group": "C2/m", "property": "Mössbauer parameters", "of": {"nucleus": "119Sn"}, "method": {"name": "r²SCAN+rVV10", "program": "dft", "known_error": "In our tests its isomer shifts missed 27 measured ones by 0.12 mm/s on average, and its splittings were typically a quarter off, and too large for tin(II)."}, "notes": ["The parameters are for atoms at rest. Velocities are for the γ ray of 23.87 keV. The splitting has the sign of eQVzz, for the excited level's tabulated quadrupole moment Q of −132 mb (Stone, IAEA, INDC(NDS)-0833, 2021).", "The isomer shift is against CaSnO₃ or SnO₂, from the density at the nucleus by a straight line that is fitted to the measured shifts of 27 sites. How well it ranks similar crystals hasn't been tested.", "Spin–orbit coupling is left out, which can move the gradients at and beside Hg, In, Sn and I. In our tests it moved some heavy elements' by next to nothing, and Bi's in Bi₂Se₃ by over half.", "Where the asymmetry is near 1, the signs and Vzz's axis say little.", "The remaining notes are on the crystal's structure and ground state.", "With spin–orbit coupling a gap in r²SCAN+rVV10 is usually too narrow, so it needn't be nearer the real one than the gap without."], "caution": "The crystal's structure or ground state is in some doubt; see the notes after the results.", "values": {"sites": {"Sn": {"isomer_shift_mm_per_s": 4.0, "quadrupole_splitting_mm_per_s": -0.09, "Vzz_1e21_V_per_m2": 0.98, "asymmetry": 0.9, "Vzz_axis": "at 34° to its shortest bond (to I)"}}}, "structure": {"cell": {"a": 13.576, "b": 4.653, "c": 9.989, "beta": 112.21}, "sites": [["Hg", "2a", 0, 0, 0], ["In", "4i", 0.336, 0, 0.8246], ["Sn", "2d", 0, 0.5, 0.5], ["I", "4i", 0.1238, 0, 0.4183], ["I", "4i", 0.3376, 0, 0.1763]], "relaxed_in": "r²SCAN+rVV10", "starting_structure": "a calculated one from the Alexandria database"}, "ground_state": {"method": "r²SCAN+rVV10", "program": "dft", "energy_above_hull_meV_per_atom": 22, "magnetic_order": "none"}, "notes_on_the_results": {"notes": ["By Löwdin's projections, Sn's valence shell holds 1.96 s and 1.70 p electrons, of which the p orbital along the axis of Vzz holds 0.56 electrons, and the two across it 0.57 each on average. These counts move charge from anions to cations, so they compare only between sites with like neighbours, and to about 0.03 electron. In our tests an imbalance of under 0.2 electron followed the gradient poorly. In a few test crystals an s electron was worth about +3.6 mm/s of shift, and a p electron −0.4.", "The remaining notes are on the crystal's structure and ground state.", "At its size, the gap in r²SCAN+rVV10 is typically 20 to 40% too narrow, by our tests, and can be under half the real one."]}, "run_times": {"this_property": ["r²SCAN+rVV10 single point with electric field gradients (8 atoms, 144 k-points): 36 s on 4 vCPUs (Intel Xeon).", "r²SCAN+rVV10 single point (8 atoms, 144 k-points): 63 s on 4 vCPUs (Intel Xeon).", "Together these used 6.6 vCPU-minutes."]}}